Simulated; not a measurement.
{"material": "amorphous Si₅₂N₃₄H₁₄ at 2.393 g/cm³", "nominal_atomic_percent": {"H": 14.0, "N": 34.0, "Si": 52.0}, "how_its_cells_were_made": "Learned potentials (NEPs) cooled 6 melts of about 110 atoms (starting temperature 3300 to 4000 K) at 7.2 to 32 K/ps, at the stated density. Of several coolings of each, the amorphous one of lowest energy was annealed by the learned potential PET-MAD. The amorphous ones were 5 from NEP89 and 1 from the NEP fitted to PBEsol. VASP, in r²SCAN+rVV10 without spin, then relaxed each glass's atoms at 0 K. Springs hindered gas molecules from forming while it was hot. The density is an input. So fast a quench leaves far more dangling bonds than a real film has, and the composition may really crystallise or unmix.", "cell": "Number 1 of 6. One cell's values scatter about the glass's.", "atoms_in_the_cell": {"H": 16, "N": 38, "Si": 58}, "structure": {"method": "A learned potential's quench, last relaxed in r²SCAN+rVV10 by our DFT code.", "cubic_cell_side_angstrom": 11.475, "positions_angstrom": {"H": [[10.19, 8.43, 6.65], [7.73, 6.93, 10.12], [8.68, 8.96, 7.75], [10.29, 8.76, 9.78], [10.62, 0.68, 0.85], [9.93, 6.61, 4.92], [9.83, 4.67, 10.12], [10.71, 2.29, 3.14], [6.65, 3.26, 9.95], [0.85, 6.65, 7.48], [10.46, 4.98, 3.97], [8.97, 11.24, 8.36], [4.84, 0.51, 1.98], [9.08, 1.83, 8.09], [7.7, 6.89, 7.38], [9.72, 5.85, 7.62]], "N": [[5.38, 5.91, 10.68], [6.43, 5.05, 1.78], [3.9, 0.9, 4.4], [8.25, 6.84, 2.89], [11.0, 10.8, 5.76], [9.52, 2.14, 10.47], [5.28, 2.91, 3.0], [6.88, 3.47, 10.92], [1.53, 1.13, 7.27], [0.78, 8.26, 5.27], [9.26, 0.16, 3.45], [1.01, 1.21, 4.57], [6.69, 0.79, 3.83], [2.64, 3.19, 5.42], [2.35, 10.44, 5.66], [1.35, 5.51, 4.88], [5.76, 7.88, 5.85], [9.67, 8.94, 4.16], [4.11, 9.51, 4.25], [2.53, 7.62, 3.55], [0.43, 0.29, 10.22], [4.24, 3.8, 0.66], [3.45, 5.03, 3.19], [8.99, 10.87, 10.86], [6.73, 9.56, 3.7], [8.21, 10.9, 5.9], [5.48, 10.89, 6.13], [3.63, 6.95, 1.08], [4.28, 8.62, 10.51], [7.77, 1.21, 1.1], [6.59, 7.86, 0.95], [4.38, 5.42, 5.73], [9.83, 1.83, 5.6], [5.32, 7.19, 3.23], [8.18, 3.09, 3.06], [3.02, 7.79, 6.21], [2.64, 2.44, 2.6], [4.61, 6.98, 8.23]], "Si": [[0.73, 3.99, 8.6], [1.08, 0.1, 5.88], [8.24, 2.64, 0.12], [3.77, 1.5, 9.7], [2.49, 9.07, 10.8], [6.8, 10.92, 4.92], [1.03, 6.96, 3.99], [3.88, 3.62, 2.31], [8.14, 10.32, 7.56], [6.64, 6.66, 2.3], [4.59, 3.2, 8.16], [2.97, 4.81, 4.87], [10.71, 3.48, 10.44], [3.97, 10.9, 5.24], [10.76, 9.12, 5.48], [6.1, 4.83, 5.39], [2.16, 5.19, 10.09], [7.42, 11.27, 0.12], [8.04, 1.32, 2.85], [11.38, 4.56, 5.08], [10.39, 4.6, 7.17], [11.14, 2.34, 4.55], [10.27, 0.64, 10.88], [9.26, 3.84, 1.77], [2.33, 2.76, 7.14], [9.57, 0.18, 5.2], [3.72, 6.68, 2.76], [5.84, 10.39, 7.82], [5.75, 4.53, 0.24], [2.96, 3.18, 11.11], [9.67, 9.27, 11.05], [1.69, 0.37, 8.89], [1.32, 11.13, 0.26], [2.64, 8.82, 4.84], [4.44, 6.96, 6.51], [2.0, 6.96, 0.3], [8.82, 7.44, 4.4], [8.15, 7.49, 11.43], [5.14, 1.24, 3.24], [5.47, 8.53, 4.27], [4.94, 7.39, 0.03], [7.25, 9.56, 1.97], [9.51, 10.02, 2.78], [9.34, 6.19, 1.59], [4.38, 8.69, 8.75], [1.49, 7.87, 6.94], [6.64, 3.94, 3.2], [2.53, 1.92, 4.22], [4.35, 5.57, 9.25], [5.81, 0.37, 9.74], [1.6, 2.05, 1.21], [0.06, 3.78, 1.17], [6.51, 2.95, 6.69], [0.08, 7.12, 1.82], [7.19, 6.88, 5.99], [8.97, 2.69, 6.9], [11.26, 9.49, 1.31], [2.11, 9.52, 8.55]]}}, "density": {"method": "It's an input.", "g_per_cm3": 2.39}, "pressure": {"method": "The static pressure at that density, in r²SCAN+rVV10 by our DFT code.", "known_error": "It was within 1.5 GPa of VASP's in 19 films. It depends on the quench, and isn't a prediction of a deposited film's stress.", "gpa": -2.0}, "thermal_conductivity": {"method": "Calculated by the harmonic theory of Allen and Feldman, in r²SCAN+rVV10 without spin, by our plane-wave PAW DFT code. That relaxed the cell's atoms again at its volume, to 0.003 eV/Å, and found its force constants by perturbation theory, at 500 eV and the k-point (¼, ¼, ¼). They were interpolated to 4×4×4 wavevectors. The long-ranged forces of the Born charges are left out in this cell, where the filled and empty levels at that k-point, which may be a defect's, lie within 0.5 eV, and the levels there are smeared by 0.05 eV. A mode's diffusivity sums its couplings to the others by the heat flux, and we gave that sum's delta function a Gaussian's standard deviation of 1.4 meV, which is four spacings of the lower half of the modes. The modes have Bose–Einstein statistics, and the structure is frozen at every temperature. Anharmonicity, the long free paths of sound waves, any electrons' heat and a film's interfaces are left out.", "known_error": "It failed its check, and can read far too low. For 17 films of silicon nitride, silicon and carbon at room temperature, it gave a median 0.7 of the measured value, and 0.4 to 1.0 for eight in ten. It told them apart no better than one constant does. Hydrogenated silicon came out at a third of the measured value, and a bulk diamond-like carbon at under a tenth. Three carbon films read 0.8 to 1.5 at room temperature, and 0.4 to 0.9 at 100 K.", "cautions": ["Some of these results are doubtful; see the notes after them."], "at_300_k_w_per_m_k": 0.817, "along_x_y_and_z_at_300_k_w_per_m_k": [0.882, 0.885, 0.684], "by_temperature_w_per_m_k": {"100 K": 0.386, "150 K": 0.562, "200 K": 0.68, "250 K": 0.761, "300 K": 0.817, "400 K": 0.887, "500 K": 0.927, "600 K": 0.951}, "notes_on_the_results": {"cautions": ["In this cell, halving or doubling the Gaussian changes the value at 100 K by 11%."]}}, "run_times": ["r²SCAN+rVV10 relaxation, perturbation theory and Allen–Feldman sums in our DFT code (112 atoms): 794 s on 16 vCPUs (AMD EPYC)."]}